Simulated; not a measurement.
{"formula": "Cm2O3", "space_group": "P-3m1", "property": "refractive index and optical absorption", "method": {"name": "r²SCAN by independent particles, moved to HSE06's gap, without excitons, local fields, phonons or spin–orbit coupling", "program": "dft", "known_error": "We have no test on magnets, and in our tests on 54 other crystals with direct gaps over 1.2 eV, it missed the refractive index measured below the gap by 3% on average."}, "notes": ["Spin–orbit coupling, which is left out, narrows the band gap by an estimated 0.39 eV, and may move the onsets by as much.", "The onsets share the error of HSE06's gap. We have no test on such magnets, and in our tests on four magnetic dioxides of actinides HSE06 missed the measured gap by 0.3 eV on average.", "The remaining notes are on the crystal's structure and ground state.", "Nearly all the compounds of Cm from which the hull is built are copies of like elements' compounds, so a missing competing phase is likelier than usual.", "The gap in r²SCAN is typically 20 to 30% too narrow, by our tests.", "With spin–orbit coupling a gap in r²SCAN is usually too narrow, so it needn't be nearer the real one than the gap without.", "r²SCAN can choose the wrong magnetic order, or give one to a crystal that really has none."], "caution": "Some of these results are doubtful; see the notes after them.", "structure": {"cell": {"a": 3.801, "c": 5.982}, "sites": [["Cm", "2d", "1/3", "2/3", 0.2473], ["O", "1a", 0, 0, 0], ["O", "2d", "1/3", "2/3", 0.643]], "relaxed_in": "r²SCAN", "starting_structure": "a guess, made by putting other elements into another crystal's structure, with its cell estimated from like compounds, by learned potentials and a fit to DFT's volumes"}, "values": {"refractive_index_at_long_wavelengths": 2.17, "electronic_permittivity": 4.72, "refractive_index_at_589_nm": 2.22, "refractive_index_at_589_nm_by_polarisation": {"across c": 2.23, "along c": 2.21}, "birefringence_at_long_wavelengths": 0.022, "birefringence_at_589_nm": 0.023, "abbe_number": 32, "onset_of_direct_absorption_at_1_per_μm_eV": 4.55, "onset_above_band_gap_eV": 0.24, "onset_of_direct_absorption_at_10_per_μm_eV": 4.82, "direct_absorption_at_589_nm_per_μm": 0, "efficiency_of_an_ideal_solar_cell_0.5_μm_thick_by_direct_absorption_percent": 0.0}, "ground_state": {"method": "r²SCAN", "program": "dft", "energy_above_hull_meV_per_atom": 8, "magnetic_order": "antiferromagnetic"}, "notes_on_the_results": {"notes": ["Every transition is moved up by 1.33 eV, which makes the least direct gap 4.53 eV, as in HSE06. The band gap in HSE06 is 4.31 eV, and without phonons nothing is absorbed between the two.", "The transition across r²SCAN's least direct gap is weak: its Kane energy 2|p|²/m is 0.14 eV, as a mean over polarisations (0.20 across c and 0.01 along c). The first transition at that point whose mean Kane energy is 1 eV or more lies 2.94 eV higher.", "Some polarisation reaches 1 per μm at 4.53 eV, and at 4.61 eV all of them do, a spread of 0.08 eV. By axis, it is first reached at 4.54 eV across c and 4.60 eV along c.", "Up to 12 eV, the mean ε₂, smoothed by 0.1 eV, has peaks of 4.3 at 5.6 eV, 5.4 at 8.3 eV and 6.2 at 10.7 eV.", "In a magnet one shift for all transitions is crude, and those within an ion's own shell, which colour many such crystals, are missing. Its magnetic order, with its orbitals, has less symmetry than the given structure, and so adds to any difference between polarisations. Domains, or warmth, would average that part out. If p, d or f levels of Cm form a band edge, spin–orbit coupling mixes them, which can brighten a weak or forbidden transition, though not one that parity forbids, and can shrink the spread between polarisations. r²SCAN misplaces the f levels of Cm, so the transitions from or to them are unreliable.", "The order of its spins splits polarisations that the given structure makes alike, so the spread of the onsets is unsure, and the birefringence may owe something to that order.", "The remaining notes are on the crystal's structure and ground state.", "The crystal lies 8 meV per atom above another structure of this formula, one built by analogy with a form of Sm₂O₃, in space group Ia-3."]}, "run_times": {"this_property": ["HSE06 single point with band energies (20 atoms, 24 k-points, bands at 7 k-points, spin-polarised): 7.8 min on 16 vCPUs (Intel Xeon).", "r²SCAN single point with independent-particle optics, 2 runs (20 atoms, 252 k-points, spin-polarised): 94 s (1 k-point for the optics, 129 empty bands) and 35 min (159 empty bands, k·p interpolation between the k-points) on 16 vCPUs (Intel Xeon).", "Together these used 12 vCPU-hours."]}}